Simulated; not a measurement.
{"formula": "Rb2KBiF6", "space_group": "Fm-3m", "property": "Seebeck coefficient against doping and temperature", "of": {"carriers": "holes"}, "method": {"name": "Boltzmann equation at a constant relaxation time, on r²SCAN's bands with spin–orbit coupling", "program": "The DFT code and BoltzTraP2 26.3.1", "known_error": "In our only tests with gaps over 1 eV in r²SCAN, on three oxides and TiCoSb, whose gaps reach 2.2 eV, it fell short of all 14 measured coefficients, typically by a third."}, "notes": ["BoltzTraP2 interpolated the bands from 28 k-points that symmetry leaves distinct, and misses further points near the edges by about 1 meV.", "Each mass is that of one parabolic band with as many holes and the same conductivity or Seebeck coefficient.", "While one sign of carrier conducts, the coefficient depends on how the relaxation time changes with energy, and not on its length. The second set of values has scattering in proportion to the density of states, which in doped crystals missed measurements by more, nearly always falling short, and sometimes had the wrong sign.", "The highest power factor is sought among the dopings of 10¹⁷ to 10²¹ per cm³ that give the coefficient the carriers' own sign, and leave the Fermi level within 0.5 eV of the gap.", "Doping only moves the Fermi level in the static crystal's bands, which is crude at 10²¹ per cm³. Phonon drag and polarons are left out, and whether the crystal can be so doped or so heated isn't calculated.", "The remaining notes are on the crystal's structure and ground state.", "A real form can lie above another if it is made at high pressure or temperature. DFT can also misrank two forms, as r²SCAN puts rutile above anatase, and hcp Co above bcc.", "Without spin–orbit coupling, the gap in r²SCAN of a compound of Pb, Bi or Po can be far wider than the real one, as it is in PbTe and Bi₂Te₃.", "With spin–orbit coupling a gap in r²SCAN is usually too narrow, so it needn't be nearer the real one than the gap without."], "values": {"net_doping_per_cm3": [1e+18, 1e+19, 1e+20, 1e+21], "seebeck_coefficient_microvolt_per_K": {"300 K": [720, 522, 325, 140], "600 K": [773, 574, 376, 175], "900 K": [787, 588, 389, 186]}, "seebeck_coefficient_with_scattering_by_density_of_states_microvolt_per_K": {"300 K": [657, 459, 264, 95], "600 K": [762, 564, 367, 182], "900 K": [808, 610, 412, 219]}, "conductivity_over_relaxation_time_1e18_per_ohm_m_s": {"300 K": [0.0087, 0.087, 0.85, 7.2], "600 K": [0.0056, 0.056, 0.55, 4.9], "900 K": [0.0041, 0.041, 0.41, 3.7]}, "fermi_level_below_the_valence_band_top_eV": {"300 K": [-0.16, -0.1, -0.04, 0.04], "600 K": [-0.37, -0.26, -0.14, -0.01], "900 K": [-0.6, -0.42, -0.24, -0.05]}, "conductivity_mass_in_electron_masses": {"300 K": [3.2, 3.2, 3.3, 3.9], "600 K": [5.1, 5.1, 5.1, 5.7], "900 K": [6.8, 6.9, 6.9, 7.6]}, "seebeck_mass_in_electron_masses": {"300 K": [5.8, 5.8, 5.8, 5.5], "600 K": [4.3, 4.3, 4.3, 3.9], "900 K": [3.2, 3.2, 3.2, 2.8]}, "highest_power_factor_over_relaxation_time_1e10_W_per_m_K2_s": {"300 K": 15, "600 K": 15, "900 K": 13}, "doping_at_that_power_factor_per_cm3": {"300 K": 6e+20, "600 K": 8e+20, "900 K": 8e+20}, "seebeck_coefficient_at_that_power_factor_microvolt_per_K": {"300 K": 175, "600 K": 196, "900 K": 203}, "gap_of_these_bands_eV": 4.53}, "structure": {"cell": {"a": 9.486}, "sites": [["Rb", "8c", 0.25, 0.25, 0.25], ["K", "4a", 0, 0, 0], ["Bi", "4b", 0.5, 0.5, 0.5], ["F", "24e", 0.2633, 0, 0]], "relaxed_in": "r²SCAN", "starting_structure": "a measured one from the Crystallography Open Database"}, "ground_state": {"method": "r²SCAN", "program": "dft", "energy_above_hull_meV_per_atom": 50, "magnetic_order": "none"}, "notes_on_the_results": {"notes": ["The bands have a gap of 4.53 eV, against a gap of 5.28 eV without spin–orbit coupling.", "Within 0.3 eV of their top, the valence bands have maxima at L (4 valleys). Valleys with a barrier of under 15 meV between them count as one.", "The remaining notes are on the crystal's structure and ground state.", "Another structure of this formula, one from Alexandria in space group P2_1/c, lies 43 meV per atom below the crystal."]}, "run_times": {"this_property": ["r²SCAN+SOC single point with band energies, 2 runs (10 atoms, 4×4×4 k-mesh): 6 s (bands at 16 k-points) and 9 s (bands at 48 k-points) on 16 vCPUs (AMD EPYC).", "BoltzTraP2, band interpolation and Boltzmann transport (10 atoms, 3 bands, 28 irreducible k-points): 4 s on 4 vCPUs (AMD EPYC).", "BoltzTraP2, band interpolation and search for valleys (10 atoms, 3 bands, 28 irreducible k-points): 3 s on 4 vCPUs (AMD EPYC).", "Together these used 4.5 vCPU-minutes."]}}